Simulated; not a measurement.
{"formula": "IrSn2", "space_group": "Fm-3m", "property": "relaxed structure and ground state", "method": {"name": "RPBE", "program": "dft", "in_general": "The crystal is relaxed with density functional theory in a plane-wave PAW code, using RPBE, a GGA functional, with spin. DFT starts from a learned potential's guess (PET-MAD or PET-OMat) where that lies near the starting structure, and from the starting structure too where the guess goes far. A few collinear magnetic orders are tried wherever a moment survives, and the relaxation keeps the starting symmetry unless such an order lowers it. All this is at 0 K, for perfectly ordered crystals, without zero-point energy, spin–orbit coupling, a Hubbard U or long-range dispersion forces."}, "values": {"volume_Å3_per_atom": 22.65, "density_g_per_cm3": 10.5, "formation_energy_eV_per_atom": -0.245, "band_gap_eV": 0.0, "magnetic_order": "none"}, "structure": {"cell": {"a": 6.478}, "sites": [["Ir", "4a", 0, 0, 0], ["Sn", "8c", 0.25, 0.25, 0.25]], "relaxed_in": "RPBE", "starting_structure": "a measured one from the Crystallography Open Database", "before_relaxation": {"space_group": "Fm-3m", "cell": {"a": 6.338}, "sites": [["Ir", "4a", 0, 0, 0], ["Sn", "8c", 0.25, 0.25, 0.25]]}}, "measured": ["Measured at an unlisted temperature: a = 6.338 Å (Wyckoff, Crystal Structures, volume 1, 1963; COD 9009019). The relaxed volume is 6.8% larger."], "notes_on_the_results": {"notes": ["Relaxed IrSn₂: space group Fm-3m, 3 atoms in the primitive cell, 22.65 Å³ per atom, 10.50 g/cm³", "Neighbours: Ir has 8 Sn at 2.80 Å [cube]. Sn has 4 Ir at 2.80 Å and 6 Sn at 3.24 Å.", "Formation energy: −0.245 eV per atom, from fcc Ir (space group Fm-3m) and grey Sn (space group Fd-3m).", "Magnetism: no moments. No lower state came from starting with parallel spins.", "Band gap (RPBE): none, so it is a metal. The density of states at the Fermi level, averaged over about 0.1 eV, is 0.50 per eV per atom."]}, "run_times": {"this_calculation": ["RPBE single point, 4 runs (3 atoms): from 4 s (5×5×5 k-mesh, spin-polarised) to 4 s (8×8×8 k-mesh, spin-polarised, light settings) on 4 vCPUs (Intel Xeon), summing to 16 s.", "RPBE relaxation, 2 runs (3 atoms): 5 s (8×8×8 k-mesh, 5 steps) and 8 s (15×15×15 k-mesh, 4 steps) on 4 vCPUs (Intel Xeon).", "RPBE single point with band energies (3 atoms, 9×9×9 k-mesh, bands at 108 k-points): 5 s on 4 vCPUs (Intel Xeon).", "Together these used 2.3 vCPU-minutes."]}}